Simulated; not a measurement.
{"formula": "(NH3OH)C3H2O2N9", "space_group": "P1", "property": "Bader charges", "method": {"name": "r²SCAN+rVV10, with Bader's analysis of the density", "program": "our DFT code", "known_error": "In our tests on over 100 crystals, our DFT code's and VASP's mean charges of an element differed by 0.01 e in the median, and by about 0.3 e at most, in perchlorates, where our DFT code's match a calculation with all the electrons."}, "notes": ["Sites are numbered by element in the order of the structure's list, and are given only where an element's atoms differ by 0.05 e or more.", "A Bader charge is not an oxidation state: in a salt it's usually smaller, and in an alloy it also counts how the atoms share the space.", "Our own script averages the atoms' charges, and gives any maximum of the density on a bond between two like atoms of a non-metal or metalloid to those atoms."], "caution": "The crystal's structure or ground state is in some doubt; see the notes after the results.", "values": {"mean_charges_e": {"C": 1.55, "H": 0.53, "O": -0.63, "N": -0.6}, "charges_of_unlike_sites_e": {"C1": 1.6, "C2": 1.52, "C3": 1.54, "H1": 0.52, "H2": 0.49, "H3": 0.51, "H4": 0.54, "H5": 0.64, "H6": 0.51, "O1": -0.76, "O2": -0.53, "O3": -0.6, "N1": -0.95, "N2": -1.32, "N3": -0.7, "N4": -0.67, "N5": 0.63, "N6": -0.55, "N7": -0.69, "N8": -0.47, "N9": -0.62, "N10": -0.63}, "mean_basin_volumes_Å3": {"C": 5.3, "H": 2.3, "O": 14.7, "N": 12.6}}, "structure": {"cell": {"a": 3.946, "b": 6.889, "c": 7.733, "alpha": 78.14, "beta": 78.09, "gamma": 80.63}, "sites": [["C", "1a", 0, 0, 0], ["C", "1a", 0.125, 0.4405, 0.6806], ["C", "1a", 0.7435, 0.3743, 0.9254], ["H", "1a", 0.3002, 0.7335, 0.9759], ["H", "1a", 0.5504, 0.0633, 0.5801], ["H", "1a", 0.6631, 0.9814, 0.3828], ["H", "1a", 0.8398, 0.8516, 0.5638], ["H", "1a", 0.9357, 0.2449, 0.4027], ["H", "1a", 0.9607, 0.7292, 0.1631], ["O", "1a", 0.0339, 0.1053, 0.4488], ["O", "1a", 0.3823, 0.7138, 0.4137], ["O", "1a", 0.8034, 0.4882, 0.3273], ["N", "1a", 0.0254, 0.2915, 0.8174], ["N", "1a", 0.0969, 0.8078, 0.052], ["N", "1a", 0.1686, 0.0986, 0.8484], ["N", "1a", 0.4095, 0.3938, 0.5588], ["N", "1a", 0.5246, 0.5387, 0.4323], ["N", "1a", 0.5912, 0.2672, 0.0787], ["N", "1a", 0.6672, 0.5664, 0.8575], ["N", "1a", 0.7181, 0.0835, 0.1182], ["N", "1a", 0.7508, 0.9935, 0.4971], ["N", "1a", 0.9019, 0.608, 0.7065]], "relaxed_in": "r²SCAN+rVV10", "starting_structure": "a measured one from the Crystallography Open Database"}, "ground_state": {"method": "r²SCAN+rVV10", "program": "our DFT code", "energy_above_hull_meV_per_atom": 481, "magnetic_order": "none"}, "notes_on_the_results": {"notes": ["The remaining notes are on the crystal's structure and ground state.", "In our tests on crystals of molecules, so narrow a gap in r²SCAN+rVV10 was typically 25 to 40% narrower than HSE06's, which may itself be too narrow."]}, "run_times": {"this_property": ["Our DFT code, r²SCAN+rVV10 single point with Bader charges (22 atoms, 240 k-points): 22 s on 16 vCPUs (AMD EPYC)."]}}